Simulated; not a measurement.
{"title": "Selective deposition: the packing of a layer of SiMe₂(tBu)(NMe₂) [(tert-butyl)(dimethylamino)dimethylsilane] on amorphous HfO₂ with 6.7 OH per nm²", "series": [{"series": "Selective deposition: a layer of SiMe₂(tBu)(NMe₂) [(tert-butyl)(dimethylamino)dimethylsilane] on each surface", "what_changes": "the surface"}, {"series": "Selective deposition: a layer of each inhibitor on amorphous HfO₂ with 6.7 OH per nm²", "what_changes": "the inhibitor"}], "layer": "a layer of SiC₆H₁₅ from SiMe₂(tBu)(NMe₂), held by Si–O bonds, in place of some of the face's H", "equation": "SiMe₂(tBu)(NMe₂) + H* → SiC₆H₁₅* + C₂H₇N", "notation": "A star marks what is bound to the surface.", "method": {"slab": "The slab was cut from a glass that the learned potential PET-MAD-S 1.6 quenched from the melt, and that r²SCAN+rVV10 relaxed to zero stress. Its lower part is held, and carries three split water molecules. That potential placed the water, and annealed the slab, and r²SCAN+rVV10 then chose among several forms. For this record DFT relaxed all but the 49 held atoms of the slab's 105 (Hf₂₈H₁₄O₆₃), in a periodic cell of 11.05 by 10.82 Å at 92° (1.19 nm²) that is 30 Å high.", "dft": "Plane-wave PAW DFT, with a cutoff of 540 eV (around which the plane waves fade out), the Γ point alone, Gaussian smearing of 0.01 eV and a dipole correction. Each gas is one molecule in a box, at the same cutoff. Structures were converged on r²SCAN+rVV10's own forces, nearly always to 0.04 eV/Å, and to 0.1 unless a doubt says otherwise, by our optimiser, in which a learned potential only chooses the next point. Each energy is then a single point with a search for lower electronic states, magnetic ones included. The values in HSE06-D3(BJ), optB88-vdW, rev-vdW-DF2 and ωB97M-V are such single points on r²SCAN+rVV10's structures, and not those methods' own minima or saddles.", "form": "Its form is the product of a first reaction on the clean face: exchange of its NMe₂ with the face's O–H. Our rule on r²SCAN+rVV10's rates picked it as the likeliest to last, of the forms that were calculated.", "search": "Molecules were added one at a time, from 261 starts in all, which the potential PET-MAD (PET-MAD-S 1.6, learned from r²SCAN without spin), with D3(BJ) added, relaxed and ranked. In that search each took the lowest site that was left, and the earlier ones kept theirs, though DFT may have preferred other sites at each coverage. The best were also annealed from 450 K with a second learned potential. At each listed coverage DFT took a few steps from the best few of each search, and relaxed the lowest. A lower packing may exist."}, "known_errors": ["This method's transition states missed our check against measurements: r²SCAN+rVV10 put 18 of 19, mostly of small molecules on silicon and metals, lower against the gas than experiments do, and was off by 0.38 eV on average (76% of their mean size, or 3.7 decades in a rate at 250 °C), and rev-vdW-DF2 by 0.30 eV (59%). A second check judged r²SCAN+rVV10's mean errors by pass marks that we fixed beforehand. Its measurements are mostly of small molecules, and its desorptions mostly of weakly bound ones, near 200 K. The 55 free-energy barriers to desorption from metals were 22% off, mostly too high, which passes, but is no better than guessing one value for all (rev-vdW-DF2 was 30% off, mostly too low, and misses). Without Au and Ag r²SCAN+rVV10's error is 32%, which would miss. The 31 on bare oxides and graphite were 18% off, which passes (rev-vdW-DF2 was 29% off, and misses). The 20 prefactors of desorption were 1.5 decades off, mostly too high, which only just passes, but is no better than guessing one value for all. The 16 free-energy barriers to a first reaction on metals were 26% off, mostly too low, which misses (rev-vdW-DF2 was 26% off, mostly too low, and misses). The 14 free-energy barriers to a layer's decomposition on metals were 51% off, mostly too high, which misses, and is no better than guessing one value for all (rev-vdW-DF2 was 50% off, and misses). The worst was four times too high, in a perfect layer that left its fragments no free site, and 3 more layers gave no value. The 10 chances that a precursor reacts at a collision were 4.2 decades off, too high in 8, which misses, and is no better than guessing one value for all (rev-vdW-DF2 was 4.0 decades off, too high in 8, and misses). About half of those references are our estimates from the dose that saturates a face, whereas the calculation is for its best site. The 12 chances that H₂ or CH₄ reacts at a collision with a metal were 1.6 decades off, too high in 12, which passes (rev-vdW-DF2 was 1.0 decades off, too high in 10, and passes). The 43 full layers' densities were 27% off, which misses. On metals the outcome was right for 42 of 43 molecules that react on heating, and 18 of 27 that leave whole, which misses. Another 5 of its slowest cases hadn't ended. No rate was checked for a precursor of Mo, Ru or Hf, on a native oxide, or for any precursor on a layer.", "Of 30 random early layers that were searched again, twice as hard and from another seed, 28 (nine on conductors) were compared in r²SCAN+rVV10, as the other two had since been given another form. The full layer's count changed in 10 (36%), by one molecule in seven and by two in three, so its density is rough. At the same coverage the mean energy of adding moved by 0.05 eV on average (4% of its mean size), either way. The first molecule's moved by over 0.1 eV in five, and by 0.69 eV (32%) at most.", "This is one patch of 1.2 nm² of one glass, whose sites differ from each other and from other patches'.", "Every molecule takes one form, that of the first on the clean face, and counts only if it lies about as close to the face as that. Later reactions, such as further bonds to the face or cross-links, are left out, as are the barriers to adding each molecule. The cell holds a whole number of molecules, so the density comes in steps of 0.84 per nm². A real layer has disorder and gaps that so small a cell can't show.", "Energies are electronic ones, extrapolated to no smearing, with no zero-point, thermal or entropy terms and no spin–orbit coupling. They hold for this slab and coverage, and the slab's size wasn't varied for this case.", "These are calculated steps on ideal slabs, and no forecast of whether or where a film grows, even where the methods agree. A rule that we built on such steps called 22 of 50 published cases of selective deposition rightly (44%), where always saying “no selectivity” gets 25."], "coverages": {"about": "An energy of adding is the equation's, for each molecule that was added since the row before, and is negative where that is favourable. Heights are those of each molecule's top atom above the clean face's four highest heavy atoms. The hidden share and the widest opening (a circle's diameter) are of the molecules' van der Waals spheres, seen from straight above. The spacing is the mean distance to the nearest molecule's foot. Charges are Bader's, for each molecule's largest fragment. All but the energies are r²SCAN+rVV10's.", "in_order": [{"molecules": 0, "per_nm2": 0.0, "protons_on_the_face": {"O–H": 8}, "dipole_e_Å": 0.45, "levels_from_the_vacuum_eV": {"highest_filled": -5.68, "lowest_empty": -1.4}}, {"molecules": 1, "per_nm2": 0.8, "energy_of_adding_eV": {"r²SCAN+rVV10": -1.1, "rev-vdW-DF2": -0.94, "optB88-vdW": -1.08, "HSE06-D3(BJ)": -1.16, "ωB97M-V": -1.1}, "bonds_to_the_face": {"Si–O": {"for_each_molecule": 1.0, "mean_Å": 1.63}}, "heights_Å": [4.9], "spacing_Å": 10.8, "hidden_share": 0.33, "widest_opening_Å": 8.2, "charge_e": 0.83, "protons_on_the_face": {"O–H": 7}, "dipole_e_Å": 0.43, "levels_from_the_vacuum_eV": {"highest_filled": -5.71, "lowest_empty": -1.43}}, {"molecules": 2, "per_nm2": 1.7, "is": "the full layer", "bonds_to_the_face": {"Si–O": {"for_each_molecule": 1.0, "mean_Å": 1.65}}, "heights_Å": [3.4, 4.9], "spacing_Å": 5.1, "hidden_share": 0.67, "widest_opening_Å": 3.1, "charge_e": 0.83, "protons_on_the_face": {"O–H": 6}, "dipole_e_Å": 0.45, "levels_from_the_vacuum_eV": {"highest_filled": -5.69, "lowest_empty": -1.4}}, {"molecules": 3, "per_nm2": 2.5, "is": "one more than the full layer", "bonds_to_the_face": {"Si–O": {"for_each_molecule": 1.0, "mean_Å": 1.67}}, "heights_Å": [4.1, 4.3, 5.9], "spacing_Å": 4.6, "hidden_share": 0.86, "widest_opening_Å": 2.6, "charge_e": 0.83, "protons_on_the_face": {"O–H": 5}, "dipole_e_Å": 0.56, "levels_from_the_vacuum_eV": {"highest_filled": -5.61, "lowest_empty": -1.24}}]}, "full_layer": {"criterion": "By our own criterion the layer is full once further molecules would each gain over 0.5 eV less than the first, on average. That is the least limit that we use.", "molecules": 2, "per_nm2": 1.7, "count_by_each_method_among_the_listed_coverages": {"r²SCAN+rVV10": 2, "rev-vdW-DF2": 2, "optB88-vdW": 2, "HSE06-D3(BJ)": 2, "ωB97M-V": 2}}, "values": [{"quantity": "the energy of adding the first molecule", "eV": {"r²SCAN+rVV10": -1.1, "rev-vdW-DF2": -0.94, "optB88-vdW": -1.08, "HSE06-D3(BJ)": -1.16, "ωB97M-V": -1.1}, "agreement": "The slab's 5 methods with dispersion agree on the sign, and span 0.22 eV, or 20% of r²SCAN+rVV10's value."}, {"quantity": "the mean energy of adding a molecule, up to the full layer", "eV": {"r²SCAN+rVV10": -1.16, "rev-vdW-DF2": -1.0, "optB88-vdW": -1.23, "HSE06-D3(BJ)": -1.3, "ωB97M-V": -1.23}, "agreement": "The slab's 5 methods with dispersion agree on the sign, and span 0.30 eV, or 26% of r²SCAN+rVV10's value."}], "structure": {"about": "The full layer as r²SCAN+rVV10 relaxed it, in Å, without the hydrogens on carbon. The vacuum lies along +z.", "cell_in_the_plane": [[11.05, 0.0], [-0.3, 10.82]], "molecules": ["Si 6.22 5.36 19.59; C 7.83 5.69 18.68; C 6.44 3.70 20.45; C 5.62 8.05 20.13; C 5.87 6.72 20.86; C 7.06 6.89 21.81; C 4.61 6.36 21.66", "Si 1.44 3.53 18.71; C 0.75 5.22 19.12; C 2.63 3.05 20.06; C -0.71 2.28 20.00; C 0.01 2.27 18.64; C 0.53 0.85 18.37; C -1.02 2.63 17.56"], "atoms_of_the_face_that_they_are_bonded_to": "O 2.30 3.55 17.29; O 4.96 5.32 18.55"}, "notes_on_the_results": {"doubts": ["By r²SCAN+rVV10 this form wouldn't be taken up in 100 s at 100 Pa and then stay for a second, between 100 and 300 °C, so the layer may not form."]}, "run_times": ["search for a layer's packing with the learned potential PET-MAD and D3(BJ), 4 runs (127 to 193 atoms): 406 to 750 s each on 32 vCPUs (AMD EPYC).", "r²SCAN+rVV10 relaxation, with the learned potential PET-MAD choosing the steps, 3 runs (105 to 126 atoms): 19 to 123 s each on 16 vCPUs (AMD EPYC, Intel Xeon).", "r²SCAN+rVV10 single point, with a search for lower electronic states, 6 runs (105 to 168 atoms): 115 to 394 s each on 16 vCPUs (AMD EPYC, Intel Xeon).", "anneals by molecular dynamics, and relaxations with a learned potential, and not DFT, 3 runs (126 to 168 atoms): 140 to 182 s each on one shared H100.", "r²SCAN+rVV10 start of a relaxation, with the learned potential PET-MAD choosing the steps, 15 runs (126 to 168 atoms): 55 to 246 s each on 16 vCPUs (AMD EPYC, Intel Xeon).", "r²SCAN+rVV10 relaxation of a molecule in the DFT code, with the learned potential PET-MAD choosing the steps, 2 runs (10 to 31 atoms): 35 to 142 s each on 8 vCPUs (AMD EPYC, Intel Xeon).", "r²SCAN+rVV10 single point of a molecule in the DFT code, with a search for lower electronic states, 2 runs (10 to 31 atoms): 21 to 68 s each on 8 vCPUs (AMD EPYC, Intel Xeon).", "search for a layer's weakest molecule with the learned potential PET-MAD and D3(BJ) (149 atoms): 63 s on 16 vCPUs (AMD EPYC).", "rev-vdW-DF2 single point, with a search for lower electronic states, 4 runs (105 to 168 atoms): 43 to 81 s each on 16 vCPUs (AMD EPYC).", "optB88-vdW single point, with a search for lower electronic states, 4 runs (105 to 168 atoms): 46 to 114 s each on 16 vCPUs (AMD EPYC, Intel Xeon).", "HSE06-D3(BJ) single point, with a search for lower electronic states (105 atoms): 22 s on one H200.", "ωB97M-V single point, with a search for lower electronic states (105 atoms): 39 s on one H200.", "HSE06-D3(BJ) single point, with a search for lower electronic states, 3 runs (126 to 168 atoms): 559 to 963 s each on 16 vCPUs (AMD EPYC, Intel Xeon).", "ωB97M-V single point, with a search for lower electronic states, 3 runs (126 to 168 atoms): 1,758 to 4,025 s each on 16 vCPUs (AMD EPYC, Intel Xeon).", "rev-vdW-DF2 single point of a molecule in the DFT code, with a search for lower electronic states, 2 runs (10 to 31 atoms): 48 s each on 8 vCPUs (AMD EPYC, Intel Xeon).", "optB88-vdW single point of a molecule in the DFT code, with a search for lower electronic states, 2 runs (10 to 31 atoms): 47 to 51 s each on 8 vCPUs (AMD EPYC, Intel Xeon).", "HSE06-D3(BJ) single point of a molecule in the DFT code, with a search for lower electronic states (31 atoms): 68 s on 16 vCPUs (Intel Xeon).", "ωB97M-V single point of a molecule in the DFT code, with a search for lower electronic states (31 atoms): 66 s on 16 vCPUs (AMD EPYC).", "HSE06-D3(BJ) single point of a molecule in the DFT code, with a search for lower electronic states (10 atoms): 51 s on 8 vCPUs (Intel Xeon).", "ωB97M-V single point of a molecule in the DFT code, with a search for lower electronic states (10 atoms): 122 s on 8 vCPUs (Intel Xeon)."]}